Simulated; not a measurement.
{"formula": "PtS4F", "space_group": "P-1", "property": "Seebeck coefficient against doping and temperature", "of": {"carriers": "electrons"}, "method": {"name": "Boltzmann equation at a constant relaxation time, on HSE06's bands with spin–orbit coupling, as our own script fitted them to its levels and r²SCAN's", "program": "The DFT code and BoltzTraP2 26.3.1", "known_error": "In our only tests with gaps over 1 eV in r²SCAN, on three oxides and TiCoSb, whose gaps reach 2.2 eV, it fell short of all 14 measured coefficients, typically by a third. Our checks add no k-points between the lines that a note describes, so a value can occasionally be off by several times what they show, above all where many bands cross near an edge, as in a supercell."}, "notes": ["Each mass is that of one parabolic band with as many electrons and the same conductivity or Seebeck coefficient.", "The values without an axis are for grains of all orientations side by side. In so low a symmetry the axes are the conductivity's principal ones, which are found anew at each doping and temperature.", "While one sign of carrier conducts, the coefficient depends on how the relaxation time changes with energy, and not on its length. The second set of values has scattering in proportion to the density of states, which in doped crystals missed measurements by more, nearly always falling short, and sometimes had the wrong sign.", "Doping only moves the Fermi level in the static crystal's bands, which is crude at 10²¹ per cm³. Phonon drag and polarons are left out, and whether the crystal can be so doped or so heated isn't calculated.", "The remaining notes are on the crystal's structure and ground state.", "In our tests on compounds of Rh, Ir, Pd, Pt or Au with oxygen or a halogen, the gap in r²SCAN+rVV10 was typically 30 to 50% narrower than HSE06's, which may itself be too wide."], "caution": "Some of these results are doubtful; see the notes after them.", "structure": {"cell": {"a": 5.409, "b": 5.529, "c": 9.307, "alpha": 106.23, "beta": 103.36, "gamma": 90.81}, "sites": [["Pt", "1a", 0, 0, 0], ["Pt", "1e", 0.5, 0.5, 0], ["S", "2i", 0.0752, 0.3518, 0.9261], ["S", "2i", 0.1735, 0.143, 0.5576], ["S", "2i", 0.3179, 0.1924, 0.3957], ["S", "2i", 0.3632, 0.851, 0.9258], ["F", "2i", 0.1702, 0.4228, 0.339]], "relaxed_in": "r²SCAN+rVV10", "starting_structure": "a calculated one from the Alexandria database"}, "values": {"net_doping_per_cm3": [1e+18, 1e+19, 1e+20, 1e+21], "seebeck_coefficient_microvolt_per_K": {"300 K": [-585, -389, -210, -96], "600 K": [-716, -518, -324, -152], "900 K": [-772, -573, -376, -187]}, "seebeck_coefficient_with_scattering_by_density_of_states_microvolt_per_K": {"300 K": [-498, -302, -117, -13], "600 K": [-616, -419, -225, -73], "900 K": [-689, -491, -296, -121]}, "seebeck_coefficient_by_axis_microvolt_per_K": {"best conducting": {"300 K": [-586, -390, -210, -103], "600 K": [-721, -523, -331, -167], "900 K": [-784, -586, -389, -198]}, "second": {"300 K": [-571, -375, -194, -92], "600 K": [-709, -511, -318, -146], "900 K": [-766, -568, -371, -184]}, "third": {"300 K": [-607, -411, -235, -89], "600 K": [-718, -520, -323, -134], "900 K": [-758, -559, -362, -171]}}, "conductivity_over_relaxation_time_1e18_per_ohm_m_s": {"300 K": [0.022, 0.22, 2.0, 13], "600 K": [0.014, 0.14, 1.3, 11], "900 K": [0.01, 0.1, 1.0, 9.0]}, "conductivity_over_relaxation_time_by_axis_1e18_per_ohm_m_s": {"best conducting": {"300 K": [0.027, 0.26, 2.5, 17], "600 K": [0.017, 0.17, 1.6, 14], "900 K": [0.013, 0.13, 1.3, 12]}, "second": {"300 K": [0.024, 0.24, 2.1, 12], "600 K": [0.014, 0.14, 1.3, 10], "900 K": [0.01, 0.1, 0.99, 8.4]}, "third": {"300 K": [0.015, 0.15, 1.4, 11], "600 K": [0.011, 0.11, 1.1, 8.2], "900 K": [0.0079, 0.079, 0.77, 6.4]}}, "fermi_level_above_the_conduction_band_bottom_eV": {"300 K": [-0.11, -0.05, 0.02, 0.12], "600 K": [-0.3, -0.18, -0.06, 0.08], "900 K": [-0.52, -0.34, -0.16, 0.04]}, "conductivity_mass_in_electron_masses": {"300 K": [1.3, 1.3, 1.4, 2.1], "600 K": [2.0, 2.0, 2.1, 2.6], "900 K": [2.7, 2.7, 2.8, 3.1]}, "seebeck_mass_in_electron_masses": {"300 K": [2.0, 2.1, 2.3, 3.4], "600 K": [2.8, 2.8, 2.9, 3.1], "900 K": [2.9, 2.9, 2.9, 2.9]}, "highest_power_factor_over_relaxation_time_1e10_W_per_m_K2_s": {"300 K": 12, "600 K": 25, "900 K": 31}, "doping_at_that_power_factor_per_cm3": {"300 K": 8e+20, "600 K": 9e+20, "900 K": 1e+21}, "seebeck_coefficient_at_that_power_factor_microvolt_per_K": {"300 K": -105, "600 K": -163, "900 K": -187}, "gap_of_these_bands_eV": 2.61}, "ground_state": {"method": "r²SCAN+rVV10", "program": "dft", "energy_above_hull_meV_per_atom": 142, "magnetic_order": "none"}, "notes_on_the_results": {"notes": ["The bands are r²SCAN's, corrected by a fit to HSE06's own levels at 56 k-points. Near the edges the fit misses a point that is left out of it by about 10 meV, on average.", "The bands have a gap of 2.61 eV, against a gap of 1.86 eV in r²SCAN with spin–orbit coupling.", "Within 0.3 eV of their bottom, the conduction bands have minima at a point near k = (0.26, −0.43, 0.33) (2 valleys), at the zone-boundary point k = (0.5, 0, −0.5) (one valley, 0.07 eV higher), at the zone-boundary point k = (0.5, 0, −0.5) (one valley, 0.23 eV higher) and at a point near k = (0.26, 0.44, −0.46) (2 valleys, 0.26 eV higher). Here k is in the reciprocal axes of the conventional cell. Valleys with a barrier of under 15 meV between them count as one. Where two bands cross, the interpolation can make the crossing look like a valley.", "The sums count the calculated bands' states within 1.2 eV of the band edges, with BoltzTraP2's limit on the Fermi function's argument (fd._FD_XMAX) set to 60. For the second set, our script finds the mean squared velocity at each energy in bins of 0.005 meV, on up to eight randomly shifted k-meshes.", "BoltzTraP2 interpolated the bands from 2,123 k-points that symmetry leaves distinct, and misses further points near the edges by about 1 meV. The crystal's lattice planes lie up to 8.7 Å apart, so each k-point near a band edge was put on a line of 16 across the zone, at right angles to those planes. As a check, the sums were repeated with lines of half as many, and with a Fourier series that is smoother from one line to the next, each time with other random shifts. That changes the given tables of Seebeck coefficients and conductivities by 1% or less, with a coefficient's size taken as at least 86 μV/K and at most 500.", "The highest power factor is sought among the dopings of 10¹⁷ to 10²¹ per cm³ that give the coefficient the carriers' own sign, and leave the Fermi level within 0.5 eV of the gap. At 900 K it is still rising at one of those limits."]}, "run_times": {"this_property": ["r²SCAN single point (12 atoms, 48 k-points): 10 s on 4 vCPUs (AMD EPYC).", "r²SCAN single point (12 atoms, 168 k-points): 10 s on 16 vCPUs (AMD EPYC).", "r²SCAN single point with band energies, 2 runs (12 atoms, 48 k-points): 7 s (bands at 59 k-points) and 9 s (bands at 154 k-points) on 16 vCPUs (AMD EPYC).", "r²SCAN single point with band energies (12 atoms, 48 k-points, bands at 30 k-points): 16 s on 4 vCPUs (AMD EPYC).", "r²SCAN+SOC single point with band energies, 6 runs (12 atoms, 48 k-points): from 18 s (bands at 35 k-points) to 48 s (bands at 86 k-points) on 16 vCPUs (Intel Xeon), summing to 3.2 min.", "Gaussian-process model of a hybrid's correction to the bands, 4 runs: 1 to 3 s each on 4 vCPUs (AMD EPYC), summing to 8 s.", "HSE06+SOC single point with band energies, 3 runs (12 atoms, 18 k-points, light settings): from 74 s (bands at 14 k-points) to 1.9 min (bands at 18 k-points) on 16 vCPUs (Intel Xeon), summing to 5.0 min.", "r²SCAN+SOC single point with band energies, 13 runs (12 atoms, 48 k-points): from 32 s (bands at 136 k-points) to 2.3 min (bands at 137 k-points) on 16 vCPUs (Intel Xeon), summing to 17 min.", "BoltzTraP2, band interpolation and Boltzmann transport, 3 runs (12 atoms, 9 bands): from 12 s (1,063 irreducible k-points) to 28 s (2,123 irreducible k-points) on 4 vCPUs (Intel Xeon), summing to 65 s.", "BoltzTraP2, band interpolation and search for valleys (12 atoms, 9 bands, 353 irreducible k-points): 2 s on 4 vCPUs (Intel Xeon).", "Together these used 7.1 vCPU-hours."]}}